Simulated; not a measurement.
{"formula": "Ba3In2As4", "space_group": "C2/m", "property": "phonon spectrum", "method": {"name": "harmonic phonons by finite displacements in r²SCAN+rVV10", "program": "The DFT code for the forces and phonopy 4.13 for the dynamical matrices, with our own scripts for the force constants, their interpolation and the sums", "known_error": "In our tests of r²SCAN on insulators without moments, the highest optical frequency at Γ, without any longitudinal shift, was typically 1.3% from the measured one (91 crystals) and the entropy at 298 K 1.2% (62), with nine in ten within about 6 and 4%, but one soft polar mode was 30% too low. Those tests had phonopy's usual interpolation, and not this one, which hasn't been tested against measurement. It's least sure for the softest sound waves, which it can make too stiff or too soft, and so for the displacements, above all in layers, chains or molecules."}, "notes": ["The force constants are from frozen waves at 6 distinct wavevectors, on a superlattice that is at least 8 Å across. The softest waves were calculated again with more k-points.", "The band gap in r²SCAN+rVV10 is too small for Born charges, so the LO–TO splitting is left out near Γ, and the top of each band of modes may be too low. So may the highest frequency, and any gap between the bands may be too wide or not be real.", "On a superlattice under 10 Å across the displacements may be off by 5% or more, since it has few of the long waves on which they rest.", "The sums over the modes are given whether or not the crystal survives to each temperature, and leave out anharmonicity and thermal expansion.", "An instability between the calculated wavevectors could be missed, as could a weak one to a uniform strain.", "The Debye temperature is that of a Debye spectrum with the same mean frequency, and can lie far from the usual one, which rests on the sound waves.", "Wavevectors q are in the reciprocal axes of the conventional cell."], "caution": "Some of these results are doubtful; see the notes after them.", "structure": {"cell": {"a": 14.966, "b": 4.447, "c": 10.141, "beta": 123.74}, "sites": [["Ba", "2a", 0, 0, 0], ["Ba", "4i", 0.3702, 0, 0.2627], ["In", "4i", 0.3161, 0, 0.6547], ["As", "4i", 0.1006, 0, 0.4075], ["As", "4i", 0.3162, 0, 0.9091]], "relaxed_in": "r²SCAN+rVV10", "starting_structure": "a calculated one from the Alexandria database"}, "values": {"has_imaginary_modes": false, "highest_frequency_cm-1": 228, "optical_frequencies_at_gamma_cm-1": [45, 53, 56, 60, 69, 74, 74, 84, 85, 90, 100, 105, 123, 125, 131, 132, 133, 134, 158, 158, 164, 168, 209, 221], "frequencies_at_zone_boundary_cm-1": {"q = (0, 0, 1/2)": [21, 25, 42, 47, 54, 59, 60, 70, 72, 74, 77, 83, 86, 102, 109, 122, 127, 129, 133, 136, 149, 153, 156, 167, 176, 219, 228], "q = (1, 0, 1/2)": [26, 28, 45, 46, 47, 49, 62, 64, 72, 73, 84, 87, 88, 102, 112, 125, 125, 131, 131, 134, 142, 155, 157, 164, 176, 216, 224], "q = (1, 0, 0)": [35, 37, 43, 45, 49, 54, 60, 68, 71, 73, 80, 82, 88, 104, 114, 123, 126, 131, 132, 134, 146, 148, 153, 168, 184, 206, 227], "q = (1/2, 1/2, 0)": [48, 49, 53, 63, 64, 68, 68, 80, 81, 84, 88, 88, 102, 103, 116, 126, 126, 139, 146, 147, 151, 152, 154, 162, 165, 209, 210], "q = (1/2, 1/2, 1/2)": [48, 52, 53, 60, 66, 68, 74, 75, 80, 82, 82, 89, 102, 108, 113, 125, 127, 139, 144, 146, 151, 154, 155, 161, 165, 208, 209]}, "dispersion_cm-1": {"(ζ, 0, 0)": {"ζ = 0": [0, 0, 0, 45, 53, 56, 60, 69, 74, 74, 84, 85, 90, 100, 105, 123, 125, 131, 133, 133, 134, 158, 158, 164, 168, 209, 221], "ζ = 1/2*": [24, 25, 40, 42, 51, 55, 59, 66, 71, 73, 82, 86, 91, 101, 112, 122, 127, 129, 132, 133, 142, 153, 158, 164, 177, 208, 225], "ζ = 1": [35, 37, 43, 45, 49, 54, 60, 68, 71, 73, 80, 82, 88, 104, 114, 123, 126, 131, 132, 134, 146, 148, 153, 168, 184, 206, 227]}, "(0, ζ, 0)": {"ζ = 0": [0, 0, 0, 45, 53, 56, 60, 69, 74, 74, 84, 85, 90, 100, 105, 123, 125, 131, 133, 133, 134, 158, 158, 164, 168, 209, 221], "ζ = 1/2*": [47, 51, 55, 56, 62, 69, 72, 77, 83, 83, 87, 88, 99, 108, 115, 125, 127, 140, 145, 147, 150, 150, 154, 161, 166, 209, 210], "ζ = 1": [35, 37, 43, 45, 49, 54, 60, 68, 71, 73, 80, 82, 88, 104, 114, 123, 126, 131, 132, 134, 146, 148, 153, 168, 184, 206, 227]}, "(0, 0, ζ)": {"ζ = 0": [0, 0, 0, 45, 53, 56, 60, 69, 74, 74, 84, 85, 90, 100, 105, 123, 125, 131, 133, 133, 134, 158, 158, 164, 168, 209, 221], "ζ = 1/4*": [14, 16, 34, 44, 52, 55, 63, 65, 73, 79, 80, 86, 88, 100, 108, 122, 126, 130, 133, 134, 142, 153, 160, 165, 172, 214, 224], "ζ = 1/2": [21, 25, 42, 47, 54, 59, 60, 70, 72, 74, 77, 83, 86, 102, 109, 122, 127, 129, 133, 136, 149, 153, 156, 167, 176, 219, 228]}}, "density_of_states": {"bin_width_cm-1": 20, "percent_of_modes": [0, 4, 14, 18, 13, 8, 15, 15, 7, 0, 6, 1]}, "mean_frequency_cm-1": 110, "mean_frequency_by_element_cm-1": {"Ba": 80, "In": 111, "As": 131}, "debye_temperature_of_the_mean_frequency_K": 210, "widest_gap_cm-1": 22, "branch_groups": [{"branches": 15, "range_cm-1": [0, 116], "kinetic_energy_percent": {"Ba": 53, "As": 24, "In": 24}}, {"branches": 10, "range_cm-1": [122, 184], "kinetic_energy_percent": {"As": 72, "In": 17, "Ba": 11}}, {"branches": 2, "range_cm-1": [206, 228], "kinetic_energy_percent": {"As": 62, "In": 37}}], "zero_point_energy_meV_per_atom": 20.4, "vibrational_free_energy_meV_per_atom": {"50 K": 19, "100 K": 12, "200 K": -17, "298 K": -57, "600 K": -224, "1000 K": -507}, "vibrational_entropy_J_per_K_mol_atoms": {"50 K": 7.7, "100 K": 19.2, "200 K": 34.5, "298 K": 44.0, "600 K": 61.2, "1000 K": 73.9}, "isochoric_heat_capacity_J_per_K_mol_atoms": {"50 K": 12.5, "100 K": 20.0, "200 K": 23.5, "298 K": 24.3, "600 K": 24.8, "1000 K": 24.9}, "isochoric_specific_heat_at_298_K_J_per_g_K": 0.232, "mean_on_site_force_constant_N_per_m": {"Ba": 60, "In": 103, "As": 85}, "rms_displacement_along_one_axis_at_298_K_Å": {"Ba": 0.12, "In": 0.108, "As": 0.11}, "rms_displacement_along_one_axis_at_0_K_Å": {"Ba": 0.043, "In": 0.041, "As": 0.046}, "rms_displacement_by_axis_at_298_K_Å": {"Ba": {"a": 0.121, "b": 0.117, "c": 0.133}, "In": {"a": 0.116, "b": 0.107, "c": 0.105}, "As": {"a": 0.11, "b": 0.112, "c": 0.11}}}, "ground_state": {"method": "r²SCAN+rVV10", "program": "dft", "energy_above_hull_meV_per_atom": 33, "magnetic_order": "none"}, "notes_on_the_results": {"notes": ["For the interpolation, each force constant is shared among its pair's periodic images, with weights that fall as the seventh power of their distance, and the shares are then adjusted to meet Born and Huang's conditions of rotational invariance and zero stress. That leaves the modes at the superlattice's own wavevectors as they were calculated.", "With so small a gap the electrons are smeared by 0.15 eV, as a metal's are, which can put some of them across it.", "The zone's boundary is listed only where a wave doubles the cell. The softest mode there has 67% of its kinetic energy on Ba and 27% on As, and moves the atoms mostly along b. Ba moves furthest.", "The dispersion's lines are in the reciprocal axes of the conventional cell, and run from Γ up to the wave that doubles the primitive cell. A point with * is interpolated, which is least sure for the lowest branches, and can make a real mode imaginary, or an imaginary one real. On a superlattice under 10 Å across, a low mode with * can be off by half or more, as one was in our test of HfVGe. Without the LO–TO splitting, its longitudinal modes may be too low at ζ = 0, and any interpolated point is less sure.", "The remaining notes are on the crystal's structure and ground state.", "The crystal lies 33 meV per atom above another structure of this formula, one built by analogy with a form of Ba₃In₂P₄, in space group C2/c.", "In r²SCAN+rVV10, a gap as narrow as this crystal's is often half the real one, or less."]}, "run_times": {"this_property": ["r²SCAN+rVV10 single point, 92 runs: from 13 s (9 atoms, 256 k-points) to 3.7 min (18 atoms, 320 k-points) on 16 vCPUs, summing to 76 min.", "phonopy, phonon spectrum and thermal properties from given force constants (9 atoms): 3 s on 4 vCPUs (AMD EPYC).", "phonopy, phonon spectrum and thermal properties from given force constants (9 atoms): 2 s on 1 vCPU (Intel Xeon).", "phonopy, phonon density of states from given force constants (9 atoms): 1 s on 1 vCPU (Intel Xeon).", "phonopy, phonon dispersion from given force constants (9 atoms): 1 s on 1 vCPU (Intel Xeon).", "Together these used 20 vCPU-hours."]}}